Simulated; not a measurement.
{"formula": "Ge4Se3S", "space_group": "P-1", "property": "a calculation that gave no result", "of": {"calculation": "a search for hops corrected by DFT", "settings": {"ion": "Ge", "by": "vacancy", "directions": 1}}, "method": {"name": "a search for hops corrected by DFT, for the crystal as relaxed in r²SCAN+rVV10", "program": "UPET 0.3.1, and the DFT code"}, "notes": ["The remaining notes are on the crystal's structure and ground state.", "The gap in r²SCAN+rVV10 is typically 20 to 30% too narrow, by our tests."], "structure": {"cell": {"a": 5.877, "b": 5.877, "c": 11.481, "alpha": 101.78, "beta": 102.24, "gamma": 100.62}, "sites": [["Ge", "2i", 0.1279, 0.2457, 0.1247], ["Ge", "2i", 0.2415, 0.6162, 0.6207], ["Ge", "2i", 0.244, 0.8698, 0.3799], ["Ge", "2i", 0.3624, 0.255, 0.8678], ["Se", "2i", 0.2074, 0.6968, 0.1511], ["Se", "2i", 0.2975, 0.8065, 0.8499], ["Se", "2i", 0.3034, 0.2988, 0.3547], ["S", "2i", 0.1889, 0.2113, 0.6501]], "relaxed_in": "r²SCAN+rVV10", "starting_structure": "an ordered model of a disordered alloy, made by putting other elements into a structure from the Materials Project or the Crystallography Open Database and relaxing it with the learned potential PET-OMat"}, "ground_state": {"method": "r²SCAN+rVV10", "program": "dft", "energy_above_hull_meV_per_atom": 31, "magnetic_order": "none"}, "notes_on_the_results": {"notes": ["No barrier is given for Ge by vacancies, since DFT didn't settle the saddle in 10 steps from the learned potential's structure. The search ran in the learned potential PET-MAD, in a supercell of 64 atoms that repeats every 11.8 Å, with the crystal's lattice held. The vacancy is made by removing Ge²⁺, against a uniform background charge. Ge has covalent bonds here, so a real vacancy may take a lower charge. As the potential relaxes it in this supercell, without DFT, the vacancy is lowest at Ge2. It is as low at Ge3, 0.02 eV higher at Ge4 and 0.05 eV higher at Ge1. In r²SCAN+rVV10, Ge3 is the lowest, and Ge2 is as low, Ge4 is 0.02 eV higher and Ge1 is 0.02 eV higher. Energies are counted from the vacancy's lowest form, and the potential's values, in the same supercell, are in brackets. Those values and all of the potential's other figures below come from structures that the potential relaxed and DFT didn't. The vacancy's hops calculated in r²SCAN+rVV10 are one from Ge2 to Ge3, of 3.64 Å along [110], with its saddle at 0.78 eV (0.77); one from Ge3 to Ge4, of 4.07 Å, at 0.86 eV (0.88); one from Ge2 to Ge4, of 4.06 Å, at 0.91 eV (1.03); one from Ge2 to Ge3, of 3.86 Å along [110], at 0.94 eV (0.88); one from Ge4 to Ge1, of 3.75 Å along [110], at 1.02 eV (1.00); one from Ge2 to Ge3, of 3.40 Å along [0 1 −1], at 1.05 eV (1.03); one from Ge3 to Ge3, of 3.47 Å along [211], at 1.06 eV (1.05); one from Ge2 to Ge4, of 3.90 Å, at 1.08 eV (0.94); one from Ge4 to Ge1, of 3.76 Å along [110], at 1.09 eV (1.02); one from Ge3 to Ge4, of 3.90 Å, at 1.18 eV (0.97). DFT's steps broke off before they had settled the saddle at 1.18 eV and the saddle at 1.08 eV, so each of those energies is only the last step's, and is no result. The potential's own energies, on structures that it relaxed and DFT didn't, give 0.88 eV in this supercell. Taken as they stand, DFT's give a path along [110] at 0.91 eV. That figure comes from a run that broke down, so it is no result. In the supercell the potential has 0.88 eV for the saddle that limits its own easiest path, and on the same structures, with no atom moved, a second potential, PET-OMat, has 0.75 eV."]}, "run_times": {"this_calculation": ["The learned potential PET-MAD, relaxations and nudged elastic bands for a vacancy's hops, then single points of the smaller cell in PET-OMat (63 atoms, at least 30 paths, minima and saddles relaxed again with 319 atoms): 73 min on 16 vCPUs (AMD EPYC).", "The learned potential PET-MAD, finite-difference Hessian to precondition DFT's steps, 14 runs (63 atoms): 36 to 57 s each on 4 vCPUs, summing to 11 min.", "r²SCAN+rVV10 single point, 52 runs (63 atoms, 1 k-point, charged cell): 29 to 51 s each on 4 vCPUs (AMD EPYC), summing to 32 min.", "Together these used 22 vCPU-hours."]}}